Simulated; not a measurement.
{"property": "XPS core-level shifts at a defect", "host": "wurtzite AlN", "formula": "AlN", "space_group": "P6_3mc", "defect": "B on a site of Al next to Ge on a site of Al", "symbol": "B_Al–Ge_Al(+1)", "charge": 1, "series": ["Core-level shifts of B in wurtzite AlN", "Core-level shifts of Ge in wurtzite AlN", "Core-level shifts of the host's atoms around a guest on a site of Al next to Ge on a site of Al in wurtzite AlN"], "method": "Every value is calculated by DFT, and not measured, in the plane-wave PAW program VASP 6.6.1. The cell has 160 sites, on a lattice from r²SCAN in our DFT code, with one mean-value k-point, a cutoff of 410 eV, a finer grid for the density than usual and the PAW files Al_GW, B_GW, Ge_d_GW and N. The start is the lowest state of this charge in an earlier search of many sites, shapes and spins, in r²SCAN and HSE06. Its relaxation is in the meta-GGA r²SCAN, as a closed shell. That state's bonds, charges and core levels are used to choose at most three atoms, within 5.5 Å of the defect. On that structure, r²SCAN, the screened hybrid HSE06 and the GGA PBEsol give each one's binding energy as the difference of two total energies (ΔSCF), without and with a whole core hole. Its electron leaves the cell, the valence electrons relax, and the atoms and the other core electrons are held. The hole has no spin, and there is no spin–orbit coupling. Such an energy holds a constant of the PAW file, so only its shift is given, from a reference in the same supercell. Our own code aligns each cell with the perfect one by its far atoms' core levels, and takes out the potential of a charged defect's images, as Kumagai and Oba's point charges (Phys. Rev. B 89, 195205) in the crystal's calculated static permittivity. Bader charges are from critic2, with the smooth valence density summed in the whole density's basins, so they can differ from all-electron ones. The warm-ups start from neutral atoms' density, which in a charged cell draws a harmless warning from VASP's mixer (BRMIX).", "definitions": "A positive shift is to a higher binding energy. It's that between two peaks of one sample, with one Fermi level, in the limit of few defects. A defect that moves the Fermi level also moves all the peaks together, which isn't counted. A charged defect's own potential is counted, with no screening by free carriers or by a nearby defect of the other sign. The initial-state part is from the Kohn–Sham core level in the ground state, and the screening part is the rest, which is negative where the electrons screen the hole better than at the reference. The final state is the one that an SCF with a closed shell reached, and there are no satellites, widths or intensities. Few atoms lie beside a dilute defect, so a shift doesn't show that its peak could be seen. A small v is a vacancy.", "lab_check": "This method missed its lab check, whose mark was a mean miss of 25%. On 36 shifts of a host's atom with one or two known bonds changed, r²SCAN's mean miss was 0.63 eV, or 56% of the measured shifts' mean size (59% in HSE06 and 52% in PBEsol). Of the 34 that were measured at 0.3 eV or more, it gave 33 the right sign and 1 almost no shift, but it gave the smaller shift of Si–H in silicon the wrong sign. All are lines of O, C, Si, Ge or As, so no metal's line was checked, and none was measured at a lone defect in a bulk crystal. They are of the same bond at a surface, at an interface or in a film, where its strain, screening and charge differ. Our shift was too large in 13 of the 14 where our defect was charged (mostly O–H), and too small in 15 of the 22 where it was neutral. On 6 shifts between two forms of a guest, mostly in heavily doped or implanted samples, r²SCAN's mean miss was 2.55 eV (89%), with every sign right. Most of that miss is from two shifts in SiO₂ between forms of opposite charge, which it made about 2.5 times too large.", "known_error": "In our tests in r²SCAN, a cell about twice as large moved 35 shifts at 16 charged defects by a mean 0.02 eV (1.5% of their mean size) and at most 0.08, and 12 shifts at 6 neutral ones by a mean 0.04 eV (6%) and at most 0.15, at a deep defect in silicon. A cutoff of 600 eV with harder PAW files for the light elements moved 20 shifts by a mean 0.01 eV (0.7%). Like atoms' core levels in the perfect cells differ by up to 0.04 eV, and mostly by under 0.01, so a shift of under 0.1 eV means little. Searching 61 defects again, with three times the random moves, found a lower state at 7 of their 183 stable charges (4%).", "notes": ["In our test on one pair of gas molecules, the frozen core of this PAW file for B made the B 1s shift 7% larger than all-electron ΔSCF's in PySCF."], "lines": [{"line": "B 1s", "atom": "B1", "which": "the defect's own B", "neighbours_in_r²SCAN": "4 N at 1.64 to 1.78 Å", "Bader_charge_in_r²SCAN_e": 2.16, "against": "the line of B_Al(0) in the same crystal", "shift_eV": {"r²SCAN": 0.59, "HSE06": 0.6, "PBEsol": 0.57}, "agreement_between_methods": "The three methods agree on the sign. They span 0.03 eV, or 5% of their mean size.", "parts_in_r²SCAN_eV": {"initial_state": 0.59, "screening": 0.0}, "alignment_and_images_included_in_r²SCAN_eV": 0.4, "reference_sites_in_r²SCAN": [{"neighbours": "4 N at 1.66 to 1.68 Å", "Bader_charge_e": 2.16}]}, {"line": "Ge 2p", "atom": "Ge2", "which": "the defect's own Ge", "neighbours_in_r²SCAN": "4 N at 1.86 to 1.91 Å", "Bader_charge_in_r²SCAN_e": 2.0, "against": "the line of Ge_Al(+1) in the same crystal", "shift_eV": {"r²SCAN": -0.07, "HSE06": -0.06, "PBEsol": -0.05}, "agreement_between_methods": "The three methods agree that it's within 0.1 eV of zero. They span 0.02 eV.", "parts_in_r²SCAN_eV": {"initial_state": -0.04, "screening": -0.03}, "alignment_and_images_included_in_r²SCAN_eV": -0.06, "reference_sites_in_r²SCAN": [{"neighbours": "4 N at 1.87 to 1.88 Å", "Bader_charge_e": 2.03}]}, {"line": "N 1s", "atom": "N6", "which": "the N whose bonds the defect changes most, or one of several such, which is on or near a site of its own, 1.8 Å from the nearest part of the defect", "neighbours_in_r²SCAN": "1 B at 1.78 Å, 1 Ge at 1.91 Å and 2 Al at 1.96 Å", "Bader_charge_in_r²SCAN_e": -2.04, "against": "the line of N in the perfect crystal", "shift_eV": {"r²SCAN": 1.29, "HSE06": 1.34, "PBEsol": 1.3}, "agreement_between_methods": "The three methods agree on the sign. They span 0.05 eV, or 4% of their mean size.", "parts_in_r²SCAN_eV": {"initial_state": 1.66, "screening": -0.37}, "alignment_and_images_included_in_r²SCAN_eV": 0.35, "reference_sites_in_r²SCAN": [{"neighbours": "4 Al at 1.89 to 1.90 Å", "Bader_charge_e": -2.41}]}], "structure_in_r²SCAN": {"shape": "One B lies on a 4-fold site of Al, with 4 N at 1.64 to 1.78 Å. One Ge lies on a 4-fold site of Al, with 4 N at 1.86 to 1.91 Å. Those two atoms are 3.07 Å apart.", "largest_force_eV_per_Å": 0.03, "triplet_above_the_closed_shell_at_this_structure_and_k_point_eV": 5.41, "nearest_and_most_shifted_atoms": {"columns": "atom, x, y and z (Å from the defect's middle), Bader charge (e), and initial-state shift (eV; Al 2p, B 1s, Ge 2p and N 1s) from its own site in the perfect crystal, or for one of the defect's own atoms from its reference", "rows": ["B1 0.785 0.454 1.242 +2.16 +0.59", "Ge2 -0.785 -0.454 -1.241 +2.00 -0.04", "N3 0.730 0.421 2.875 -2.34 +0.78", "N4 0.737 2.002 0.675 -2.34 +0.90", "N5 2.105 -0.364 0.676 -2.34 +0.90", "N6 -0.674 -0.389 0.661 -2.04 +1.66", "N7 0.719 0.414 -1.915 -2.14 +1.23", "N8 -0.818 -2.235 -1.867 -2.14 +1.37", "N9 -2.346 0.408 -1.866 -2.14 +1.37", "Al10 0.731 2.195 3.632 +2.41 +0.40", "Al11 2.269 -0.464 3.631 +2.41 +0.39", "Al12 2.279 3.060 1.205 +2.41 +0.43", "Al13 3.795 0.443 1.205 +2.41 +0.45", "Al14 -0.803 -0.463 3.639 +2.41 +0.44", "Al15 0.735 2.193 -1.248 +2.41 +0.62", "Al16 2.268 -0.459 -1.247 +2.41 +0.64"]}, "references": {"B_Al(0)": "One B lies on a 4-fold site of Al, with 4 N at 1.66 to 1.68 Å.", "Ge_Al(+1)": "One Ge lies on a 4-fold site of Al, with 4 N at 1.87 to 1.88 Å."}, "primitive_cell_Å": ["3.1071 0.0000 0.0000", "-1.5536 2.6908 0.0000", "0.0000 0.0000 4.9789"], "supercell_matrix": [[-4, 0, 0], [1, -2, 2], [2, 5, 0]], "nearest_image_Å": 12.4}, "run_times": ["r²SCAN relaxation in VASP, with core levels and a triplet's single point, 3 runs (160 atoms): 373 to 549 s each on 16 vCPUs (AMD EPYC).", "r²SCAN relaxation of the perfect cell in VASP, with core levels (160 atoms): 212 s on 16 vCPUs (AMD EPYC).", "r²SCAN single point in VASP, and its Bader charges in critic2, 4 runs (160 atoms): 374 to 738 s each on 16 vCPUs (AMD EPYC, Intel Xeon).", "r²SCAN single points without a core hole and with each, in VASP, from a semilocal warm-up, 4 runs (160 atoms): 349 to 617 s each on 16 vCPUs (AMD EPYC, Intel Xeon).", "HSE06 single point without a core hole, in VASP, from a semilocal warm-up, 4 runs (160 atoms): 484 to 840 s each on 16 vCPUs (AMD EPYC, Intel Xeon).", "HSE06 single point with a core hole, in VASP, from a semilocal warm-up, 6 runs (160 atoms): 332 to 755 s each on 16 vCPUs (AMD EPYC, Intel Xeon).", "PBEsol single points without a core hole and with each, in VASP, from a semilocal warm-up, 4 runs (160 atoms): 109 to 261 s each on 16 vCPUs (AMD EPYC).", "PBEsol single point without a core hole, in VASP, from a semilocal warm-up (160 atoms): 184 s on 16 vCPUs (AMD EPYC)."]}